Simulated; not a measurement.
{"formula": "NpCl3F", "space_group": "C2/m", "property": "refractive index and optical absorption", "method": {"name": "r²SCAN+rVV10 by independent particles, moved to HSE06's gap, without excitons, local fields, phonons or spin–orbit coupling", "program": "dft", "known_error": "We have no test on magnets, and in our tests on 54 other crystals with direct gaps over 1.2 eV, it missed the refractive index measured below the gap by 3% on average."}, "notes": ["Spin–orbit coupling, which is left out, splits a partly filled f shell, and may change the gap and this spectrum markedly.", "The onsets share the error of HSE06's gap. We have no test on such magnets, and in our tests on four magnetic dioxides of actinides HSE06 missed the measured gap by 0.3 eV on average.", "Coordinates of k are in the reciprocal axes of the conventional cell.", "The remaining notes are on the crystal's structure and ground state.", "A partly filled 5f shell has several states in r²SCAN, and a calculation can end in one that is up to 0.1 eV per atom above the lowest, with another gap and another ranking of the magnetic orders.", "The ground state's moments on neptunium are the spins alone, without the orbital moments that spin–orbit coupling brings. The real moments on neptunium, and their order, may be quite different, or they may vanish.", "r²SCAN puts the filled 5f levels of neptunium too high and the empty ones too low, so the real gap may be much wider than r²SCAN's, as it was by 1.5 to 2 eV in our tests of three dioxides.", "r²SCAN+rVV10 can choose the wrong magnetic order, or give one to a crystal that really has none."], "caution": "Some of these results are doubtful; see the notes after them.", "values": {"refractive_index_at_long_wavelengths": 1.91, "electronic_permittivity": 3.64, "refractive_index_at_589_nm": 1.96, "refractive_index_at_589_nm_by_polarisation": {"at 12° from a": 1.92, "at 26° from c": 1.95, "along b": 2.01}, "birefringence_at_long_wavelengths": 0.075, "birefringence_at_589_nm": 0.092, "abbe_number": 22, "onset_of_direct_absorption_at_1_per_μm_eV": 3.32, "onset_above_band_gap_eV": 0.27, "onset_of_direct_absorption_at_10_per_μm_eV": 4.66, "direct_absorption_at_589_nm_per_μm": 0, "efficiency_of_an_ideal_solar_cell_0.5_μm_thick_by_direct_absorption_percent": 2.3}, "structure": {"cell": {"a": 10.482, "b": 8.396, "c": 5.484, "beta": 104.71}, "sites": [["Np", "4i", 0.2076, 0, 0.4229], ["Cl", "4i", 0.0836, 0, 0.7942], ["Cl", "8j", 0.1294, 0.3, 0.259], ["F", "4i", 0.3457, 0, 0.2286]], "relaxed_in": "r²SCAN+rVV10", "starting_structure": "a calculated one, made by putting other elements into a structure from the Materials Project or the Crystallography Open Database and relaxing it with the learned potential PET-OMat"}, "ground_state": {"method": "r²SCAN+rVV10", "program": "dft", "energy_above_hull_meV_per_atom": 36, "magnetic_order": "ferromagnetic"}, "notes_on_the_results": {"notes": ["Every transition is moved up by 1.91 eV, which makes the least direct gap 3.13 eV, as in HSE06. The band gap in HSE06 is 3.05 eV, and without phonons nothing is absorbed between the two.", "The transition across r²SCAN+rVV10's least direct gap, at a point near k = (0.94, 0, −0.16), is forbidden or nearly so: its Kane energy 2|p|²/m is under 0.01 eV. No transition at that point up to 3.0 eV higher has a mean Kane energy of 1 eV.", "Some polarisation reaches 1 per μm at 3.19 eV, and at 3.42 eV all of them do, a spread of 0.23 eV. The first polarisation lies along b and the last at 28° from a, 90° apart.", "Up to 10 eV, the mean ε₂, smoothed by 0.1 eV, has peaks of 0.71 at 3.8 eV, 2.7 at 5.6 eV, 2.2 at 6.5 eV and 2.3 at 7.6 eV.", "Sunlight (AM1.5G) offers 1.6 mA/cm² above the band gap of 3.05 eV, of which a film 500 nm thick on a mirror, with no reflection at its front, absorbs 0.9 by direct transitions. With only the radiative loss of a perfect absorber with that gap, a film's efficiency would be 2.3%. That is as uncertain as the absorption near the edge.", "The shift exceeds the gap that it corrects, so the strength of the absorption near the edge is uncertain. Where that absorption is strong, the index is uncertain too, even at long wavelengths. In a magnet one shift for all transitions is crude, and those within an ion's own shell, which colour many such crystals, are missing. Local fields would lower the index and the absorption most for light polarised perpendicular to its layers. In our tests on four layered semiconductors, that index less the one within the layers was 0.2 to 0.6 too high, so a large birefringence may be half the real one, and a small one many times too small or of the wrong sign. With Np, spin–orbit coupling could lower the edge by anything from almost nothing to about 1.2 eV, and no value from this spectrum is corrected for that. If p, d or f levels of Np form a band edge, spin–orbit coupling mixes them, which can brighten a weak or forbidden transition, though not one that parity forbids, and can shrink the spread between polarisations. r²SCAN+rVV10 misplaces the f levels of Np, so the transitions from or to them are unreliable.", "The remaining notes are on the crystal's structure and ground state.", "The crystal's relaxation moved far from the starting structure."]}, "run_times": {"this_property": ["HSE06 single point with band energies, 2 runs (10 atoms, 36 k-points, bands at 5 k-points, spin-polarised): 2.9 to 3.2 min each on 16 vCPUs (Intel Xeon).", "PBEsol+U single point, 3 runs (10 atoms, 12 k-points, spin-polarised): 7 to 47 s each on 4 vCPUs, summing to 93 s.", "PBEsol+U search for the lowest filling of the orbitals (10 atoms, 12 k-points, spin-polarised, light settings): 1.9 min on 4 vCPUs (Intel Xeon 6975P-C).", "r²SCAN+rVV10 single point with independent-particle optics, 2 runs (10 atoms, 192 k-points, spin-polarised): 57 s (1 k-point for the optics, 40 empty bands) and 5.1 min (68 empty bands, k·p interpolation between the k-points) on 16 vCPUs.", "Together these used 3.5 vCPU-hours."]}}